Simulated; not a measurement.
{"material": "amorphous SiO₂/largely crystalline HfO₂ with an oxide layer of 75% P and 25% Ti", "family": "dipole layers between amorphous silica and largely crystalline hafnia", "design": {"dopant": "P", "codopant": "Ti", "share": 25}, "added_cations_1e14_per_cm2": {"P": 5.44, "Ti": 1.81}, "method": "Learned potentials made this structure. NEP89 quenched the two films, and PET-MAD relaxed them, and then, with every mass set to 25 u, melted the middle of the stack at 5000 K, held it at 3200 K for 4.5 ps, cooled it to 1400 K in 9 ps and then to 100 K, and relaxed it. r²SCAN at 500 eV (PAW, Γ point, dipole correction) then relaxed it for up to 12 steps, towards 0.12 eV/Å. Atoms tagged 0 stayed where the potentials put them, and those tagged 2 moved as one body. The undoped stacks' and crystalline oxides' values were calculated beforehand in the DFT code, with the same PAW files. A threshold shift is the vacuum step of a blank, which is the same stack with a layer of HfO₂, less this stack's. Each film's order is measured by the strongest Bragg peak of its outermost 12 cations, which is 1 in a perfect crystal. With only that many atoms, even a glass has a sizeable peak by chance. They are mostly atoms that are held during the melt, so either film can be less ordered nearer the layer. A cell counts only if a chain of bonds to oxygen joins the silica to the hafnia. By our own rule, a bond is within 1.25 times the sum of two covalent radii, or 3.1 Å for Ag, Cd, Hg, Tl, Pb, Bi and Po. This test wasn't applied to the blank's cells, or to those of the check against measurements. In trials with P alone, no chain of bonds joined the silica to the hafnia in 3 of 16 cells. The shift of such a cell is that of two separate faces with the oxide between them, and not of a bonded gate stack.", "check_against_measurements": "This method missed its check: for six elements, differences between mean shifts were 0.32 V off, where 0.25 was allowed and predicting no change gives 0.44. That supports a large change's direction, and not its size. The other quantities are unchecked. No measured shift was compared for P. Measured with Ti alone, in other stacks: about +0.25 V for 1 nm of its oxide (Maeng et al., Applied Physics Letters 96, 082905, 2010).", "limits": "There is no silicon channel, gate metal or fixed charge, and the layer was put at the interface by hand. The potentials have no explicit long-range electrostatics. PET-MAD's energies favour large dipoles more than r²SCAN's do, so it probably exaggerates differences between layers. The slab's free faces can set its gap. The melt's height is fixed by an assumed volume for each oxide, which the added thickness mostly repeats.", "zero_of_the_shifts": "The blank only adds HfO₂ to HfO₂, which should shift nothing, yet its vacuum step lies 0.26 ± 0.05 V from that of the stack with no layer, for an unknown cause. So the zero of these shifts is unsure by about that much, and those from the blank were mostly more negative than the measured ones.", "threshold_shift_of_all_cells_V": {"mean": -0.419, "standard_error": 0.09, "cells": 112, "mean_from_the_stack_with_no_layer": -0.178}, "r2SCAN": {"vacuum_step_hafnia_less_silica_eV": -2.587, "slab_gap_eV": 2.422, "highest_filled_state_shares": {"O": 0.95, "Si": 0.05, "Hf": 0.0, "P": 0.0, "Ti": 0.0}, "lowest_empty_state_shares": {"O": 0.19, "Si": 0.0, "Hf": 0.0, "P": 0.02, "Ti": 0.78}, "threshold_shift_V": 0.961, "largest_force_left_eV_per_angstrom": 0.089, "dopants": {"P": {"effective_coordination_number": 3.92, "oxygen_bond_angstrom": 1.535, "share_of_its_oxygens_on_Si": 0.17, "share_of_its_oxygens_on_Hf": 0.52}, "Ti": {"effective_coordination_number": 4.28, "oxygen_bond_angstrom": 1.835, "share_of_its_oxygens_on_Si": 0.44, "share_of_its_oxygens_on_Hf": 0.0}}, "strongest_Bragg_peak_of_the_outermost": {"Hf": 1.0, "Si": 0.56}, "fewest_bonds_to_cut_to_part_the_films": 5, "Si_O_Si_bridges": 44, "oxygens_on_one_Si": 9, "O_O_bonds": 0}, "structure_from_the_learned_potentials": {"cell_angstrom": [10.5, 10.5, 30.0], "elements": "O O O Si O Si Si Si O O O O O O Si O Si Si O O O O O O Si O Si O O Si Si Si O Si O O O Si Si O O O O O O O O Si O O O Si O Si O O O O O O Si O Si O Si O Si O Si O Si O O O O O O O Hf O O O O O O Hf Hf Hf O Hf O Hf O O Hf O O O O O O O O O O Hf O O Hf O O O O Hf O Hf Hf O O O O Hf O Hf O O Hf O O O Hf Hf O O Hf Hf Hf Hf O Hf Hf O O Hf O P O P Ti O P O O O O O Ti O P O O O O O O P P O O O O", "tags": "101000111111111001111000110001010101111100111011101011100000001001110000112112112122122211111222121211211222112211112222212112211111212222212221111111111111111111111111111", "positions_angstrom": [[6.019, 9.841, 9.763], [4.009, 0.845, 5.749], [2.92, 0.482, 14.163], [4.506, 9.771, 5.864], [3.148, 3.468, 6.216], [2.521, 4.906, 6.813], [3.312, 4.73, 9.76], [8.988, 2.992, 9.271], [7.628, 1.152, 11.119], [7.784, 3.369, 10.26], [1.085, 1.767, 12.254], [2.061, 9.559, 11.832], [2.174, 5.449, 10.678], [8.778, 6.266, 11.715], [6.501, 0.622, 13.573], [4.399, 2.02, 8.109], [7.486, 9.611, 6.055], [3.9, 1.703, 9.64], [8.003, 0.003, 13.983], [1.786, 8.315, 9.521], [9.175, 8.775, 12.582], [7.993, 0.663, 5.914], [10.472, 0.589, 6.298], [8.596, 8.468, 5.641], [6.223, 0.434, 10.919], [6.296, 6.942, 11.435], [9.773, 7.464, 6.197], [3.448, 8.718, 5.153], [9.188, 4.302, 8.326], [3.993, 0.617, 15.343], [3.411, 1.947, 6.811], [7.283, 5.959, 12.284], [0.634, 7.739, 5.307], [10.486, 2.887, 11.786], [2.069, 1.305, 7.47], [3.172, 0.207, 9.814], [5.876, 10.228, 12.363], [9.765, 7.512, 11.696], [1.498, 5.557, 12.144], [9.088, 2.702, 12.53], [2.666, 6.396, 6.105], [0.243, 10.16, 8.694], [9.79, 8.186, 10.249], [3.135, 3.118, 10.009], [0.52, 4.316, 12.29], [9.349, 5.873, 6.124], [5.148, 1.633, 10.637], [2.814, 9.2, 10.431], [0.704, 6.98, 12.217], [8.902, 1.745, 8.192], [5.499, 0.484, 14.834], [9.834, 4.478, 6.838], [4.658, 5.446, 10.285], [7.574, 2.816, 11.873], [10.337, 2.774, 10.175], [1.863, 9.152, 6.993], [10.144, 7.732, 7.774], [6.03, 9.548, 5.282], [9.42, 3.087, 6.032], [0.948, 4.583, 6.987], [9.185, 1.55, 6.592], [3.348, 5.159, 8.17], [5.145, 6.992, 10.313], [7.209, 9.273, 7.618], [2.166, 7.961, 5.878], [6.638, 2.159, 13.151], [0.248, 8.568, 9.031], [7.013, 4.398, 12.324], [1.078, 0.036, 7.354], [4.611, 9.432, 7.462], [5.838, 8.989, 8.416], [5.655, 7.423, 8.804], [1.954, 2.959, 18.653], [2.836, 4.596, 15.843], [1.676, 4.313, 24.795], [9.887, 2.557, 19.307], [5.6, 9.205, 18.062], [4.114, 0.804, 24.845], [3.46, 3.351, 17.399], [10.291, 4.23, 21.22], [1.711, 2.566, 22.838], [9.646, 0.778, 21.184], [1.674, 0.813, 24.791], [6.927, 7.807, 24.796], [1.856, 0.696, 20.768], [5.552, 4.307, 23.322], [0.304, 4.31, 23.319], [8.22, 6.056, 24.419], [1.969, 5.74, 19.659], [8.757, 2.634, 21.003], [3.807, 1.999, 16.109], [3.704, 6.355, 20.709], [7.817, 7.57, 20.755], [4.117, 4.306, 24.846], [5.552, 0.805, 23.323], [9.365, 0.809, 24.847], [7.303, 6.677, 13.784], [1.713, 9.558, 22.837], [10.297, 9.509, 19.346], [9.368, 4.308, 24.845], [7.231, 0.304, 17.404], [10.327, 7.754, 21.236], [9.683, 2.561, 23.029], [4.843, 2.382, 18.724], [9.892, 6.058, 19.35], [8.218, 9.556, 24.421], [9.688, 9.561, 23.032], [4.435, 2.556, 23.032], [8.904, 9.361, 20.863], [4.916, 4.617, 20.962], [6.962, 6.058, 22.836], [9.686, 6.058, 23.026], [2.474, 8.108, 20.634], [6.082, 3.803, 19.561], [5.124, 7.887, 21.259], [0.564, 4.317, 19.195], [8.217, 2.558, 24.422], [4.437, 9.555, 23.029], [6.963, 9.552, 22.838], [6.927, 4.31, 24.792], [1.676, 7.807, 24.789], [5.8, 0.611, 19.23], [1.713, 6.055, 22.833], [0.892, 7.586, 19.299], [4.503, 6.89, 19.097], [4.437, 6.056, 23.029], [0.301, 0.811, 23.322], [7.092, 2.058, 19.987], [4.988, 0.528, 21.12], [7.736, 4.383, 20.738], [3.274, 9.882, 21.115], [0.597, 0.918, 19.342], [9.368, 7.806, 24.842], [7.191, 9.814, 20.0], [0.304, 7.807, 23.317], [5.555, 7.805, 23.322], [2.968, 6.055, 24.418], [2.967, 2.557, 24.421], [4.117, 7.805, 24.846], [8.908, 5.986, 21.038], [2.968, 9.554, 24.42], [6.96, 2.556, 22.839], [6.924, 0.806, 24.792], [6.238, 7.801, 19.459], [4.027, 8.144, 10.692], [2.45, 5.82, 14.981], [9.132, 8.51, 15.047], [6.376, 5.178, 17.411], [7.684, 7.228, 15.4], [1.673, 0.387, 17.699], [6.921, 9.336, 17.175], [7.792, 8.228, 17.809], [3.091, 7.094, 15.283], [6.644, 8.82, 15.753], [7.134, 3.876, 17.545], [0.816, 5.872, 15.14], [1.543, 0.257, 13.051], [6.37, 6.05, 16.2], [10.47, 5.945, 16.471], [6.806, 5.889, 18.754], [3.649, 9.951, 16.482], [3.692, 10.294, 19.027], [0.203, 4.625, 17.219], [10.499, 10.304, 14.018], [2.292, 8.496, 18.03], [9.185, 9.527, 13.934], [2.825, 9.866, 17.78], [4.903, 4.751, 17.784], [0.416, 7.127, 17.294], [2.528, 5.457, 13.432], [9.026, 6.024, 16.006]]}, "structure_after_r2SCAN": {"cell_angstrom": [10.5, 10.5, 30.0], "elements": "O O O Si O Si Si Si O O O O O O Si O Si Si O O O O O O Si O Si O O Si Si Si O Si O O O Si Si O O O O O O O O Si O O O Si O Si O O O O O O Si O Si O Si O Si O Si O Si O O O O O O O Hf O O O O O O Hf Hf Hf O Hf O Hf O O Hf O O O O O O O O O O Hf O O Hf O O O O Hf O Hf Hf O O O O Hf O Hf O O Hf O O O Hf Hf O O Hf Hf Hf Hf O Hf Hf O O Hf O P O P Ti O P O O O O O Ti O P O O O O O O P P O O O O", "tags": "101000111111111001111000110001010101111100111011101011100000001001110000112112112122122211111222121211211222112211112222212112211111212222212221111111111111111111111111111", "positions_angstrom": [[5.999, 9.841, 9.762], [4.009, 0.845, 5.749], [2.859, 0.362, 14.156], [4.506, 9.771, 5.864], [3.148, 3.468, 6.216], [2.521, 4.906, 6.813], [3.293, 4.724, 9.754], [8.988, 2.99, 9.264], [7.602, 1.114, 11.15], [7.778, 3.318, 10.26], [1.058, 1.702, 12.237], [2.008, 9.508, 11.798], [2.146, 5.438, 10.671], [8.748, 6.188, 11.656], [6.454, 0.574, 13.58], [4.399, 2.02, 8.109], [7.486, 9.611, 6.055], [3.886, 1.702, 9.633], [7.929, -0.11, 13.994], [1.791, 8.3, 9.488], [9.082, 8.669, 12.575], [7.993, 0.663, 5.914], [10.472, 0.589, 6.298], [8.596, 8.468, 5.641], [6.187, 0.424, 10.923], [6.284, 6.915, 11.414], [9.773, 7.464, 6.197], [3.448, 8.718, 5.153], [9.188, 4.302, 8.326], [3.934, 0.501, 15.329], [3.411, 1.947, 6.811], [7.251, 5.892, 12.223], [0.634, 7.739, 5.307], [10.486, 2.862, 11.785], [2.069, 1.305, 7.47], [3.161, 0.203, 9.816], [5.811, 10.217, 12.357], [9.73, 7.443, 11.668], [1.496, 5.529, 12.145], [9.083, 2.692, 12.524], [2.666, 6.396, 6.105], [0.243, 10.16, 8.694], [9.805, 8.169, 10.253], [3.116, 3.114, 10.002], [0.572, 4.252, 12.34], [9.349, 5.873, 6.124], [5.13, 1.634, 10.64], [2.804, 9.189, 10.402], [0.653, 6.922, 12.234], [8.902, 1.745, 8.192], [5.449, 0.407, 14.843], [9.834, 4.478, 6.838], [4.633, 5.442, 10.286], [7.565, 2.761, 11.875], [10.341, 2.79, 10.175], [1.863, 9.152, 6.993], [10.144, 7.732, 7.774], [6.03, 9.548, 5.282], [9.42, 3.087, 6.032], [0.948, 4.583, 6.987], [9.185, 1.55, 6.592], [3.348, 5.159, 8.17], [5.125, 6.984, 10.297], [7.209, 9.273, 7.618], [2.166, 7.961, 5.878], [6.649, 2.11, 13.191], [0.249, 8.566, 9.023], [6.962, 4.34, 12.301], [1.078, 0.036, 7.354], [4.611, 9.432, 7.462], [5.838, 8.989, 8.416], [5.655, 7.423, 8.804], [1.904, 2.891, 18.608], [2.825, 4.509, 15.795], [1.492, 4.202, 24.789], [9.818, 2.444, 19.29], [5.496, 9.038, 18.07], [3.931, 0.692, 24.838], [3.41, 3.276, 17.344], [10.188, 4.128, 21.205], [1.527, 2.455, 22.832], [9.566, 0.66, 21.187], [1.491, 0.702, 24.785], [6.744, 7.696, 24.789], [1.764, 0.578, 20.72], [5.369, 4.196, 23.315], [0.12, 4.198, 23.313], [8.037, 5.945, 24.413], [1.862, 5.634, 19.668], [8.673, 2.516, 20.962], [3.706, 1.868, 16.12], [3.576, 6.225, 20.716], [7.701, 7.461, 20.79], [3.934, 4.194, 24.839], [5.368, 0.694, 23.316], [9.182, 0.697, 24.841], [7.267, 6.6, 13.744], [1.529, 9.446, 22.831], [10.207, 9.39, 19.331], [9.184, 4.196, 24.839], [7.071, 0.18, 17.407], [10.208, 7.63, 21.222], [9.5, 2.449, 23.023], [4.756, 2.278, 18.727], [9.8, 5.94, 19.309], [8.035, 9.444, 24.414], [9.505, 9.45, 23.025], [4.252, 2.444, 23.026], [8.805, 9.248, 20.835], [4.801, 4.485, 21.001], [6.779, 5.947, 22.83], [9.503, 5.947, 23.02], [2.359, 7.996, 20.631], [5.977, 3.684, 19.591], [4.973, 7.797, 21.252], [0.492, 4.201, 19.15], [8.034, 2.446, 24.416], [4.254, 9.443, 23.023], [6.78, 9.441, 22.832], [6.743, 4.198, 24.786], [1.493, 7.695, 24.783], [5.705, 0.502, 19.216], [1.53, 5.943, 22.827], [0.799, 7.482, 19.271], [4.415, 6.703, 19.118], [4.254, 5.944, 23.023], [0.118, 0.7, 23.316], [7.004, 1.939, 19.977], [4.877, 0.422, 21.124], [7.631, 4.257, 20.777], [3.173, 9.76, 21.096], [0.512, 0.793, 19.302], [9.185, 7.695, 24.836], [7.086, 9.717, 20.023], [0.121, 7.696, 23.311], [5.372, 7.694, 23.316], [2.785, 5.944, 24.411], [2.784, 2.446, 24.414], [3.934, 7.694, 24.84], [8.814, 5.871, 20.986], [2.785, 9.443, 24.413], [6.777, 2.445, 22.833], [6.741, 0.695, 24.786], [6.128, 7.672, 19.48], [4.02, 8.144, 10.686], [2.481, 5.777, 14.974], [9.077, 8.418, 15.045], [6.38, 5.051, 17.443], [7.655, 7.11, 15.357], [1.612, 0.269, 17.691], [6.816, 9.196, 17.193], [7.723, 8.145, 17.86], [3.154, 7.008, 15.362], [6.572, 8.672, 15.774], [7.14, 3.76, 17.629], [0.849, 5.861, 15.128], [1.48, 0.182, 13.025], [6.408, 5.909, 16.228], [10.456, 5.876, 16.422], [6.753, 5.787, 18.793], [3.599, 9.839, 16.481], [3.617, 10.165, 19.024], [0.216, 4.563, 17.177], [10.428, 10.212, 13.98], [2.227, 8.378, 18.028], [9.117, 9.428, 13.917], [2.761, 9.744, 17.765], [4.897, 4.625, 17.759], [0.317, 7.064, 17.28], [2.556, 5.483, 13.419], [9.025, 5.91, 15.919]]}, "notes_on_the_results": {"note": "This is one small cell. Its step scatters from cell to cell by 0.6 to 1.2 V, depending on the layer, so only the mean of many is a prediction. A state's shares are as the DFT code divides it among the atoms, and another division would give other shares. In 32 of the 112 cells in the mean, cutting 3 bonds or fewer would part the two films. The other 80 have a mean shift of −0.44 ± 0.11 V."}, "run_times": ["melt and quench of 2 cells with the learned potential PET-MAD, 64 runs (171 atoms): 2,286 to 6,537 s each on 4 vCPUs (AMD EPYC, Intel Xeon).", "r²SCAN relaxation, 127 runs (171 atoms): 95 to 1,172 s each on 16 vCPUs (AMD EPYC, Intel Xeon).", "HSE06 single point, 3 runs (171 atoms): 509 to 821 s each on 16 vCPUs (AMD EPYC, Intel Xeon)."]}